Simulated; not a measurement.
{"formula": "Ni31Si12", "space_group": "P321", "property": "the elastic constants, and the bulk, shear and Young's moduli", "method": {"name": "small strains, starting from the crystal as relaxed in MS2", "program": "VASP 6.6.1", "run_in": "MS2", "as_run": ["VASP strained the relaxed crystal, in MS2."], "in_general": "The cell is strained slightly along each independent direction, its atoms are relaxed, and the elastic constants are read from the stresses, in the ground state's own method and magnetic order. The moduli are Hill's means for a dense polycrystal at 0 K. They say how a perfect crystal gives at first, and nothing of when it yields or breaks. Our DFT code, VASP or ABINIT gives the forces and stresses, and our own scripts fit the constants to them. Outside our DFT code they also relax the atoms, and they correct VASP's stress for its cutoff."}, "notes": ["VASP strained the relaxed crystal, in MS2."], "values": {"bulk_modulus_in_GPa": null, "shear_modulus_in_GPa": null, "Young's_modulus_in_GPa": null}, "structure": {"cell": {"a": 6.589, "c": 12.108}, "sites": [["Ni", "1a", 0, 0, 0], ["Ni", "2c", 0, 0, 0.4021], ["Ni", "2d", "1/3", "2/3", 0.0662], ["Ni", "2d", "1/3", "2/3", 0.5728], ["Ni", "6g", 0.0332, 0.3582, 0.1952], ["Ni", "6g", 0.037, 0.7022, 0.6974], ["Ni", "6g", 0.0587, 0.6925, 0.9034], ["Ni", "6g", 0.0761, 0.4091, 0.4044], ["Si", "2c", 0, 0, 0.2059], ["Si", "2d", "1/3", "2/3", 0.2744], ["Si", "2d", "1/3", "2/3", 0.7762], ["Si", "3e", 0.3505, 0, 0], ["Si", "3f", 0.6821, 0, 0.5]], "relaxed_in": "MS2", "starting_structure": "a measured one from the Crystallography Open Database"}, "notes_on_the_results": {"notes": ["Stiffness: no result. A strained cell's calculation didn't finish."]}, "run_times": {"this_calculation": ["The learned potential PET-OMat, finite-difference Hessian to precondition DFT's relaxation (43 atoms): 25 s on 4 vCPUs (AMD EPYC).", "VASP, MS2 relaxation in a fixed cell for the elastic constants, unfinished (43 atoms, 405 k-points): 16 h on 32 vCPUs (AMD EPYC).", "Together these used 500 vCPU-hours."]}}